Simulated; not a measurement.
{"material": "amorphous La₄₇Sr₃₀Al₁₂Si₁₁ oxide", "family": "amorphous high-κ oxides", "design": {"base": "La", "second": "Si", "second_percent": 11, "third": "Al", "third_percent": 12, "fourth": "Sr", "fourth_percent": 30, "nitrogen": 0}, "nominal_atomic_percent": {"Al": 4.99, "La": 19.54, "O": 58.42, "Si": 4.57, "Sr": 12.47}, "method": "One cell of this glass, which learned potentials quenched from the melt and DFT then relaxed. One cell's values scatter about the glass's. Springs kept the hot anions from pairing. So fast a quench leaves more disorder than a real glass has, and the composition may really crystallise or unmix. VASP then calculated the cells in r²SCAN+rVV10 at one k-point, without spin. A cell counts as relaxed if no force is over 0.15 eV/Å. A learned potential proposes how the ions follow a strain or a field, and directions in which it slides are pinned. That can leave one cell's modulus a fifth too high. The moduli are Voigt's averages, an upper bound. Neighbours are counted within 1.32 times the cation's usual distance to its three nearest anions, and their means are over the cations. The mean bond length averages each kind of bond's median. The formation energy is from the elements' crystals and molecules, whose runs had their own cutoff and k-meshes, with no correction. The electrons' responses are plain r²SCAN's. The spectrum is of independent electrons on a finer mesh, with the empty bands raised by HSE06's shift. Tauc's line is fitted where α is 30,000 to 200,000 per cm, and no gap is given where it ends well below the cells' lowest transitions. The index is at 633 nm, from ε∞ in a finite field, with that spectrum's dispersion.", "check_against_measurements": {"summary": "Against measurements on dense films and bulk glasses of oxides and oxynitrides, this method's mean error, and its root-mean-square error in a change, were: density 1% low and 5% (45 cases); Young's modulus 18% low and 21% (29 cases); index 1% high and 3% (34 cases); dielectric constant κ 3% low and 37% (76 cases); Tauc gap 13% low and 23% (31 cases, and 1 with no value). Over amorphous materials of all sorts, they were 1% high and 2% for 50 bond lengths, and 1% high and 13% for 53 coordination numbers. No formation energy or thermal conductivity was compared.", "properties": {"density": {"bar": "met", "least_change_taken_as_resolved": "12%"}, "Young's modulus": {"bar": "missed, with an error in a change of 21% (23% among films), against a bar of 11% and 64% for predicting no change", "least_change_taken_as_resolved": "26%"}, "refractive index": {"bar": "missed, with an error in a change of 4.1% among films, against a bar of 3.5% and 19% for predicting no change", "least_change_taken_as_resolved": "7%"}, "dielectric constant κ": {"bar": "missed, with an error in a change of 37% (45% among films), against a bar of 15% and 90% for predicting no change", "least_change_taken_as_resolved": "57%"}, "Tauc gap": {"bar": "missed, with an error in a change of 23%, against a bar of 9% and 39% for predicting no change", "least_change_taken_as_resolved": "26%"}, "mean bond length": {"bar": "missed, with an error in a change of 2.7% among films, against a bar of 2% and 22% for predicting no change", "least_change_taken_as_resolved": "4%"}, "mean coordination number": {"bar": "missed, with an error in a change of 13% (15% among films), against a bar of 10% and 69% for predicting no change", "least_change_taken_as_resolved": "17%"}}}, "known_limit": "In the comparison with measurements, five of nine films with much La or Zr had a calculated κ of 1.6 to 1.8 times the measured one, though two of LaLuO₃ had a third too little. So a rise in κ that comes from adding either may not be real.", "atoms_in_the_cell": {"Al": 5, "La": 19, "O": 58, "Si": 5, "Sr": 12}, "density_g_per_cm3": 5.199, "youngs_modulus_gpa": 86.157, "mean_coordination": 5.927, "mean_bond_length_angstrom": 2.386, "formation_energy_ev_per_atom": -3.424, "static_dielectric_constant": 19.23, "refractive_index": 1.908, "tauc_gap_ev": 5.447, "bulk_modulus_gpa": 76.651, "shear_modulus_gpa": 32.818, "electronic_dielectric_constant": 3.545, "hse06_gap_between_levels_at_gamma_ev": 5.024, "failures": [], "structure_from_the_learned_potential": {"cubic_cell_side_angstrom": 11.615, "positions_angstrom": {"Al": [[3.777, 2.277, 8.272], [8.599, 10.745, 9.879], [11.244, 9.763, 8.547], [2.952, 9.186, 4.838], [5.291, 8.31, 8.52]], "La": [[3.8, 1.406, 0.584], [11.346, 0.16, 4.98], [1.071, 10.437, 2.159], [4.439, 4.948, 10.672], [6.678, 7.382, 0.599], [3.42, 1.002, 4.847], [1.06, 6.844, 8.519], [9.931, 4.072, 10.668], [8.941, 2.78, 4.086], [3.302, 5.617, 5.841], [5.326, 10.079, 2.998], [2.386, 6.746, 1.887], [4.702, 4.286, 2.872], [9.069, 9.374, 2.782], [5.712, 11.283, 7.375], [0.03, 7.581, 5.099], [9.626, 5.039, 7.124], [6.956, 2.157, 9.896], [0.342, 0.874, 10.325]], "O": [[8.163, 4.232, 5.511], [6.829, 8.016, 2.823], [4.795, 2.721, 4.413], [5.258, 9.528, 0.563], [8.944, 0.324, 3.82], [9.259, 10.997, 6.231], [1.817, 10.531, 4.937], [3.393, 3.655, 7.218], [2.695, 5.224, 3.718], [2.494, 7.932, 5.991], [0.246, 6.584, 2.984], [2.084, 11.549, 0.066], [5.512, 1.908, 8.162], [11.432, 5.551, 0.658], [0.058, 11.402, 8.091], [1.474, 1.957, 4.804], [10.787, 5.95, 9.331], [11.004, 9.559, 3.918], [10.383, 2.428, 5.817], [4.084, 9.47, 8.795], [5.398, 5.658, 4.798], [11.346, 2.502, 0.275], [3.227, 8.625, 3.208], [5.794, 0.334, 11.154], [10.149, 4.563, 2.854], [3.765, 0.151, 2.598], [8.3, 2.731, 0.424], [7.175, 10.965, 1.642], [5.96, 7.135, 9.759], [0.913, 9.116, 9.567], [11.371, 8.639, 7.213], [9.685, 9.51, 9.283], [0.006, 2.819, 9.117], [2.517, 6.089, 10.235], [3.366, 2.642, 9.967], [4.461, 9.98, 5.373], [10.477, 10.079, 1.133], [11.546, 0.803, 2.769], [9.583, 0.481, 10.422], [7.571, 0.049, 8.765], [7.536, 9.818, 10.952], [7.58, 5.202, 0.121], [5.102, 6.776, 7.525], [6.502, 9.103, 7.574], [5.993, 4.594, 8.863], [8.68, 3.359, 8.818], [4.724, 6.25, 0.998], [2.867, 3.511, 1.192], [3.251, 0.794, 7.428], [7.164, 0.979, 5.713], [0.543, 5.549, 6.611], [7.767, 6.388, 7.823], [1.427, 8.512, 0.889], [9.498, 7.02, 1.833], [5.742, 3.299, 0.432], [7.321, 10.046, 4.723], [9.444, 6.958, 5.48], [7.196, 3.994, 2.542]], "Si": [[7.227, 3.832, 0.933], [6.342, 6.1, 8.463], [6.435, 10.636, 0.222], [10.698, 5.903, 2.076], [8.121, 11.402, 5.143]], "Sr": [[0.833, 3.092, 2.666], [9.592, 0.792, 1.24], [8.007, 5.977, 3.77], [10.931, 8.107, 11.36], [0.964, 3.081, 6.865], [8.818, 8.664, 7.122], [2.228, 10.246, 7.465], [6.049, 3.474, 6.327], [6.01, 7.944, 5.433], [1.396, 4.023, 10.893], [2.999, 9.395, 10.935], [9.595, 1.286, 7.826]]}}, "structure_relaxed_by_dft": {"cubic_cell_side_angstrom": 11.605, "positions_angstrom": {"Al": [[3.767, 2.284, 8.276], [8.602, 10.734, 9.862], [11.248, 9.771, 8.494], [2.961, 9.203, 4.808], [5.316, 8.307, 8.544]], "La": [[3.812, 1.415, 0.575], [11.337, 0.139, 5.0], [1.077, 10.411, 2.161], [4.446, 4.949, 10.721], [6.727, 7.372, 0.632], [3.42, 1.006, 4.864], [1.04, 6.826, 8.556], [9.925, 4.036, 10.657], [8.942, 2.768, 4.082], [3.277, 5.598, 5.838], [5.343, 10.064, 2.988], [2.37, 6.748, 1.823], [4.687, 4.314, 2.883], [9.065, 9.356, 2.789], [5.725, 11.263, 7.391], [0.078, 7.531, 5.091], [9.631, 4.988, 7.1], [6.927, 2.169, 9.871], [0.344, 0.859, 10.306]], "O": [[8.146, 4.218, 5.484], [6.813, 8.012, 2.843], [4.72, 2.784, 4.472], [5.269, 9.506, 0.571], [8.941, 0.31, 3.828], [9.244, 10.995, 6.25], [1.814, 10.533, 4.931], [3.365, 3.688, 7.267], [2.663, 5.278, 3.696], [2.538, 7.93, 5.953], [0.199, 6.619, 2.921], [2.072, 11.548, 0.072], [5.493, 1.91, 8.13], [11.374, 5.539, 0.611], [0.071, 11.411, 8.028], [1.471, 1.961, 4.804], [10.746, 5.938, 9.289], [10.994, 9.528, 3.938], [10.368, 2.472, 5.836], [4.123, 9.495, 8.799], [5.397, 5.653, 4.806], [11.361, 2.484, 0.283], [3.184, 8.664, 3.163], [5.789, 0.323, 11.141], [10.119, 4.56, 2.828], [3.816, 0.198, 2.602], [8.289, 2.709, 0.408], [7.193, 10.953, 1.64], [6.006, 7.13, 9.77], [0.928, 9.147, 9.534], [11.384, 8.623, 7.183], [9.692, 9.514, 9.239], [11.593, 2.834, 9.11], [2.513, 6.113, 10.327], [3.368, 2.625, 9.978], [4.462, 10.009, 5.344], [10.466, 10.072, 1.131], [11.534, 0.788, 2.785], [9.598, 0.47, 10.415], [7.568, 0.069, 8.772], [7.551, 9.8, 10.936], [7.539, 5.174, 0.104], [5.069, 6.765, 7.563], [6.522, 9.083, 7.572], [5.969, 4.574, 8.898], [8.66, 3.352, 8.798], [4.746, 6.244, 1.038], [2.888, 3.56, 1.181], [3.208, 0.816, 7.43], [7.115, 0.947, 5.703], [0.603, 5.545, 6.626], [7.727, 6.33, 7.747], [1.397, 8.509, 0.842], [9.419, 7.002, 1.786], [5.723, 3.264, 0.449], [7.331, 10.003, 4.728], [9.49, 6.917, 5.456], [7.179, 3.987, 2.544]], "Si": [[7.213, 3.805, 0.933], [6.33, 6.075, 8.472], [6.444, 10.617, 0.219], [10.645, 5.902, 2.033], [8.106, 11.38, 5.146]], "Sr": [[0.835, 3.09, 2.673], [9.594, 0.787, 1.249], [7.986, 5.966, 3.788], [10.898, 8.137, 11.333], [0.977, 3.055, 6.877], [8.832, 8.62, 7.088], [2.26, 10.228, 7.458], [6.046, 3.509, 6.331], [5.97, 7.925, 5.457], [1.404, 4.001, 10.873], [3.012, 9.397, 10.927], [9.593, 1.287, 7.832]]}}, "run_times": ["melt and quench on the learned potential PET-MAD-S 1.6 (with VASP's single points, to correct its pressure), 6 runs (96 to 99 atoms): 6,848 to 7,139 s each on 4 vCPUs (AMD EPYC).", "r²SCAN+rVV10 relaxation in VASP, 6 runs (96 to 99 atoms): 531 to 4,820 s each on 16 vCPUs (AMD EPYC, Intel Xeon).", "r²SCAN response to a field in VASP, 4 runs (96 to 99 atoms): 1,920 to 3,274 s each on 16 vCPUs (AMD EPYC, Intel Xeon).", "r²SCAN+rVV10 force constants in VASP, 4 runs (96 to 99 atoms): 1,040 to 1,668 s each on 16 vCPUs (AMD EPYC, Intel Xeon).", "r²SCAN+rVV10 elastic constants in VASP, 6 runs (96 to 99 atoms): 1,469 to 2,708 s each on 16 vCPUs (AMD EPYC, Intel Xeon).", "HSE06 levels in VASP, 4 runs (96 to 99 atoms): 464 to 616 s each on 16 vCPUs (AMD EPYC, Intel Xeon).", "r²SCAN optical spectrum in VASP, 4 runs (96 to 99 atoms): 998 to 1,326 s each on 16 vCPUs (AMD EPYC, Intel Xeon)."]}